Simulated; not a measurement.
{"formula": "La6AgIn3", "space_group": "P2_1/m", "property": "orbital make-up of the electronic states", "method": {"name": "r²SCAN, with Löwdin's projections of the states", "program": "our DFT code", "known_error": "In our tests on 61 crystals, our DFT code and VASP agreed within 0.05 eV on a centre and 1 point on a share nine times in ten, but another choice of orbitals often changes a share by 10 to 60% of itself, and typically moves a centre by 0.1 eV, or by 0.3 for an early metal's d and 0.7 for a metal's p."}, "notes": ["Our DFT code projects the states on free atoms' orbitals, made orthogonal by Löwdin's method, and our own script averages over energy, so counts and shares are approximate.", "A shell's centre is the mean energy of the middle 80% of its filled states, over all its element's atoms, and its marks are the means around their 10% and 90% points. Its count includes its share of the bonds, so a formally empty shell has one too.", "Energies are from the Fermi level, and states are counted down to −12 eV, or −17 for La 5d, In 5s and In 5p. A shell may have gaps between its marks, so its centre is a mean and needn't be a level. Weight in a distant band can pull a mark far out, and the centre too.", "Densities of states are of both spins, and are converged to about 5%, except beside narrow peaks and in dips. Those at the Fermi level are averaged over about 0.1 eV, so beside a steep edge they take in its tail.", "The rest of the states lies in shells that aren't named, such as most elements' outer s, or in no orbital, as between the atoms. Most metals' empty p shells aren't projected on, so their neighbours' counts and shares take in part of that weight.", "The d shell of La is wide enough to take in part of the neighbours' states, so its weight in the filled states and at the Fermi level can be too high.", "The f shell of La is empty in the free atom, so its count is mixed in from other states, and its weight in the filled states and at the Fermi level depends much on the projection.", "These states are calculated without spin–orbit coupling, which would split In 5p."], "structure": {"cell": {"a": 9.828, "b": 5.461, "c": 12.15, "beta": 106.84}, "sites": [["La", "2e", 0.036, 0.25, 0.4145], ["La", "2e", 0.2563, 0.25, 0.0031], ["La", "2e", 0.375, 0.25, 0.3568], ["La", "2e", 0.4134, 0.25, 0.6221], ["La", "2e", 0.6496, 0.25, 0.184], ["La", "2e", 0.8382, 0.25, 0.8264], ["Ag", "2e", 0.5418, 0.25, 0.8987], ["In", "2e", 0.1273, 0.25, 0.7217], ["In", "2e", 0.731, 0.25, 0.5251], ["In", "2e", 0.964, 0.25, 0.1212]], "relaxed_in": "r²SCAN", "starting_structure": "a calculated one from the Alexandria database"}, "values": {"filled_shells": {"La 5d": {"electrons_per_atom": 2.2, "centre_eV": -1.41, "lower_mark_eV": -4.6, "upper_mark_eV": -0.2}, "La 4f": {"electrons_per_atom": 0.1, "centre_eV": -0.89, "lower_mark_eV": -3.4, "upper_mark_eV": -0.1}, "Ag 4d": {"electrons_per_atom": 9.7, "centre_eV": -4.91, "lower_mark_eV": -5.1, "upper_mark_eV": -4.7}, "In 5s": {"electrons_per_atom": 1.2, "centre_eV": -5.34, "lower_mark_eV": -6.2, "upper_mark_eV": -3.8}, "In 5p": {"electrons_per_atom": 2.0, "centre_eV": -1.44, "lower_mark_eV": -3.1, "upper_mark_eV": -0.4}}, "states_at_the_fermi_level_per_eV_per_atom": 0.87, "mean_states_per_eV_per_atom_in_ranges_from_the_fermi_level": {"−1.5 to 0 eV": 0.9, "−0.3 to 0 eV": 0.92, "0 to 0.3 eV": 0.95, "0 to 1.5 eV": 1.36}, "shares_at_the_fermi_level_percent": {"La 5d": 70, "In 5p": 13, "La 4f": 7, "Ag 4d": 1, "In 5s": 1, "the rest": 8}, "states_at_the_fermi_level_per_eV_per_atom_of_its_element": {"La 5d": 1.01, "La 4f": 0.1, "Ag 4d": 0.091, "In 5s": 0.027, "In 5p": 0.37}}, "ground_state": {"method": "r²SCAN", "program": "our DFT code", "energy_above_hull_meV_per_atom": 48, "magnetic_order": "none"}, "notes_on_the_results": {"notes": ["Within 1.5 eV of the Fermi level the density of states, per eV and atom and averaged over about 0.1 eV, is highest (2.81) at the upper end of that range. Within 1.5 eV of the Fermi level it is lowest (0.81) at −1.20 eV."]}, "run_times": {"this_property": ["Our DFT code, r²SCAN single point with density of states (20 atoms, 84 k-points, 504-point k-mesh for the density of states): 2.5 min on 16 vCPUs (AMD EPYC)."]}}